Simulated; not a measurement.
{"film": "amorphous In–Ga–Zn oxide (In:Ga:Zn = 10:1:1)", "defect": "one H in an oxygen vacancy", "method": "Plane-wave PAW DFT in VASP 6.6.1, with the potentials In_d, Ga_d_GW, Zn, O and H, at 450 eV, in a periodic amorphous cell of about 72 metal atoms, made self-consistent at the one k-point (¼, ¼, ¼). Each run begins with a rough one in PBEsol, which in a charged cell gives a BRMIX warning, as it starts from neutral atoms. Every run is a single point at a structure that r²SCAN relaxed in our DFT code, in a cell that a learned potential had quenched. A defect's structure is a minimum from a search about one site. It needn't be the lowest there, nor its charge the stable one. The cell has one defect for about 100 O, and a uniform background cancels any charge. Its O are matched to the perfect film's by the least movement, which also names any vacant site, and a distance from the defect is from the nearest of that site and its H. r²SCAN and LAK are meta-GGAs, and HSE06 is a screened hybrid. A shift is a core electron's binding energy, as XPS sees it, less its element's mean in the perfect cell. An initial-state shift has no hole, and is that of the depth of r²SCAN's 1s level, for the metals too. A shift with the hole comes from the cost in total energy of taking an electron from one atom's O 1s, In 3d, Ga 2p or Zn 2p shell and out of the cell, while the valence electrons relax, without spin, and the atoms and the other core electrons are held. That cost less the 1s level's depth is set against its mean over eight O, or two atoms of that metal, drawn at random from the perfect cell, and the difference is added to the initial-state shift. A defect's cell is aligned with the perfect one on the levels of the half of the atoms that lie furthest from the defect. The atoms described are any hydroxyl's O, the nearest metal to any H on metal and, where electrons are trapped, the nearby metal or pair of metals whose spheres gain most s electrons in r²SCAN. Beside an H, those must also match the metals that hold the electrons in our DFT code. If that leaves no O or no metal, the most changed one is added, which is that within 4 Å whose 1s level the defect moves most, up or down. In, Ga and Zn count as bonded to O within 2.65, 2.35 and 2.5 Å, and to H within 2.45, 2.2 and 2.25, and H to O within 1.3.", "film's_making": "The film is modelled by 7 cubic, periodic and stoichiometric cells of 177 atoms, with no surface and no hydrogen of their own. A learned potential cooled each from a melt, at 30 K/ps from 1,900 to 700 K, at no pressure. Most compositions were cooled more slowly, but those like this one then tend to crystallise. 1 more of this film's cells was dropped for beginning to crystallise. r²SCAN relaxed the cells to zero pressure, though a cube keeps a shear stress of about 1 GPa, and aged them: it put a vacancy (neutral, and +2) or a proton at each O, or a hydride beside each metal atom, relaxed, undid that and relaxed again, and kept any form that was over 0.04 eV lower with no O–O or metal–metal bond. A wider search can still find lower ones. A sputtered or ALD film isn't made so, and its structure may differ.", "known_errors": "An initial-state shift can have the wrong sign beside a defect: in our first 450 or so defects, r²SCAN's hole added 0.4 to 1.0 eV at a hydroxyl, and took 0.3 to 1.0 eV from a metal with trapped electrons, 0.2 ± 0.1 from a hydride's metal and 0.1 ± 0.2 from an O beside a vacancy. Beside a charged defect that was alone, with no free carriers, the shifts would be roughly 0.2 eV higher for each positive charge and lower for each negative one, which can be 100% of them, and that isn't added. The few drawn atoms leave the zero of the shifts with a hole unsure by about 0.04 eV, or 8% of a shift of 0.5 eV. In five defects' cells, a cutoff of 600 eV or four k-points moved r²SCAN's shifts by at most 0.01 eV, or 2% of their mean size. Between gases, such shifts were within about 5% of those of PySCF with all electrons, though each metal had only two or three gases. No larger cell was tried, and no second code has repeated a film.", "lab_check": "Against hydroxyls' measured O 1s shifts in eight crystalline hydroxides and oxyhydroxides, r²SCAN's were 14% (0.16 eV) off on average, mostly too small, which passes our bar of 25%. LAK's and HSE06's were 12% off. In amorphous InGaZnO₄, ZnGa₂O₄ and ZnAl₂O₄, seven separations of O 1s from a metal's line, less the same in that metal's own oxide, were 92% (0.23 eV) off in r²SCAN, which misses that bar, though the sources themselves scatter by 0.1 to 0.3 eV. The shifts of metal–metal bonds in GaSe and InSe had the right sign and were 33% too small, but are too few for a test. No shift at a vacancy or a hydride was checked.", "series": "XPS shifts: single H atoms in oxygen vacancies in amorphous In–Ga–Zn oxide (In:Ga:Zn = 10:1:1)", "cell": {"name": "cell 4, site 123, from a later search", "atoms_with_no_defect": "In60 Ga6 Zn6 O105", "side_Å": 13.36, "film's_density_g/cm³": 6.57}, "charge": "−1", "hydrogen_is": "H on metal", "metals_about_the_vacant_site_in_the_perfect_film": "In4", "atoms_within_4_Å_of_the_defect_or_described_below,_by_their_numbers_in_this_cell,_xyz_in_Å": "the vacant site: -1.61 0.07 0.86; H 176: 0.00 0.00 0.00; In 18: -0.67 -1.02 -1.24; In 28: -3.31 -0.96 0.96; In 30: -2.48 1.92 0.94; O 124: -2.81 -0.75 -1.11; In 3: -0.46 0.25 3.04; O 92: -0.34 2.07 1.83; O 121: 0.32 -1.48 2.28; O 95: 0.39 0.25 -2.72; O 108: 1.31 2.21 -1.02; Zn 69: 2.11 0.56 -1.79; O 172: -0.16 -2.91 -0.50; O 106: -3.43 -1.15 3.07; O 75: -2.10 2.43 -1.15; O 109: 2.77 -1.18 -1.21; In 56: 1.61 2.66 1.04; O 136: 2.51 0.70 2.03; In 2: -0.32 2.22 -2.51; O 110: -2.07 1.06 4.06; O 113: -2.83 -3.06 1.25; Zn 71: -3.03 0.92 -2.14; In 29: 1.90 -2.97 -0.85; In 41: 2.52 -1.40 2.33; O 154: -4.73 2.08 1.15; O 143: -1.42 -1.73 -3.13; O 100: -5.44 -0.92 0.72", "about_this_form": ["In r²SCAN this form's highest filled level lies over the conduction edge or within 0.3 eV of it, so in a larger cell the band may take its electrons.", "Its H is bonded as at charge +1, and metals nearby trap the two further electrons. Except in Ga-rich films with no In, such forms nearly always lie over their site's form at +1 in HSE06, even with the Fermi level at the conduction edge."], "atoms": [{"line": "O 1s of atom 95", "is": "the most changed O within 4 Å", "neighbours_(and_how_many_O_each_metal_has)": "Zn at 1.99 Å (4 O), In at 2.10 Å (6 O), In at 2.11 Å (6 O), In at 2.21 Å (4 O)", "from_the_defect_Å": 2.76, "in_the_perfect_film": "Zn at 2.01 Å (4 O), In at 2.10 Å (5 O), In at 2.14 Å (6 O), In at 2.26 Å (6 O)", "moved_from_there_Å": 0.37, "initial-state_shift_in_r²SCAN_eV": -0.14, "of_which_the_change_from_the_perfect_film_eV": -0.5, "shift_with_the_hole_eV": {"r²SCAN": -0.07, "LAK": -0.1, "HSE06": -0.08}}, {"line": "In 3d of atom 18", "is": "the nearest metal to an H on metal", "neighbours": "O at 2.09, 2.15, 2.16 and 2.21 Å; H at 1.74 Å; nearest metal Zn at 3.12 Å", "from_the_defect_Å": 1.74, "in_the_perfect_film": "O at 2.04, 2.10, 2.13, 2.21 and 2.33 Å; nearest metal Zn at 3.09 Å", "moved_from_there_Å": 0.29, "initial-state_shift_in_r²SCAN_eV": -0.2, "of_which_the_change_from_the_perfect_film_eV": -0.55, "shift_with_the_hole_eV": {"r²SCAN": -0.35, "LAK": -0.38, "HSE06": -0.42}}, {"line": "In 3d of atom 30", "is": "a metal with a share of the trapped electrons", "neighbours": "O at 2.16, 2.19, 2.27 and 2.32 Å; nearest metal In at 2.99 Å", "from_the_defect_Å": 2.04, "in_the_perfect_film": "O at 2.10, 2.12, 2.15, 2.20 and 2.23 Å; nearest metal In at 3.26 Å", "moved_from_there_Å": 0.28, "s_electrons_gained_in_r²SCAN": 0.13, "initial-state_shift_in_r²SCAN_eV": 0.24, "of_which_the_change_from_the_perfect_film_eV": 0.05, "shift_with_the_hole_eV": {"r²SCAN": -0.56, "LAK": -0.58, "HSE06": -0.65}}, {"line": "In 3d of atom 28", "is": "a metal with a share of the trapped electrons", "neighbours": "O at 2.11, 2.15, 2.15 and 2.17 Å; nearest metal In at 2.99 Å", "from_the_defect_Å": 1.99, "in_the_perfect_film": "O at 2.08, 2.11, 2.12, 2.14 and 2.17 Å; nearest metal In at 3.16 Å", "moved_from_there_Å": 0.25, "s_electrons_gained_in_r²SCAN": 0.07, "initial-state_shift_in_r²SCAN_eV": 0.06, "of_which_the_change_from_the_perfect_film_eV": 0.27, "shift_with_the_hole_eV": {"r²SCAN": -0.58, "LAK": -0.66, "HSE06": -0.67}}], "other_atoms_within_4_Å": {"columns": "the atom (and its neighbours), its distance from the defect in Å, its initial-state shift in r²SCAN, and the change in that from the perfect film, in eV", "rows": ["O 124 (In2Zn2) 2.45 0.20 0.02", "In 3 (5 O) 2.48 0.24 0.21", "O 92 (In4) 2.56 0.26 0.09", "O 121 (In3) 2.74 -0.27 0.21", "O 108 (In3Zn) 2.76 0.05 -0.09", "Zn 69 (4 O) 2.82 -0.43 -0.16", "O 172 (In3) 2.96 -0.35 -0.37", "O 106 (In3) 3.11 -0.45 0.17", "O 75 (In3Zn) 3.14 0.43 -0.09", "O 109 (In2Zn) 3.24 -0.46 0.01", "In 56 (6 O) 3.28 0.04 0.07", "O 136 (In2Ga) 3.31 0.23 0.12", "In 2 (6 O) 3.36 0.38 0.00", "O 110 (In3) 3.39 -0.31 0.03", "O 113 (In3Ga) 3.39 -0.24 -0.02", "Zn 71 (4 O) 3.42 0.17 -0.10", "In 29 (5 O) 3.63 -0.28 -0.01", "In 41 (5 O) 3.70 0.06 0.12", "O 154 (In3) 3.72 -0.39 -0.39", "O 143 (In3Zn) 3.85 -0.48 0.04", "O 100 (In4) 3.96 -0.01 -0.05"]}, "initial-state_shifts_in_r²SCAN_of_the_cell's_104_O": {"mean_change_from_the_perfect_film_of_the_15_within_4_Å_eV": -0.06, "greatest_eV": {"here": 0.86, "at_the_same_sites_in_the_perfect_film": 0.85}, "number_over_+0.8_eV": {"here": 1, "at_the_same_sites_in_the_perfect_film": 1}}, "rough_addition_to_the_shifts_beside_the_defect_if_it_were_alone,_with_no_background_or_free_carriers,_as_a_point_charge_in_the_film's_calculated_static_permittivity_eV": -0.17, "mean_seconds_for_one_hole_on_16_vCPUs,_with_the_last_two_starting_from_r²SCAN's_orbitals": {"the start in PBEsol": 230, "r²SCAN": 355, "LAK": 444, "HSE06": 2435}, "run_times": ["r²SCAN ground state, with core levels and field gradients, in VASP, 2 runs (177 atoms): 554 to 661 s each on 16 vCPUs (AMD EPYC, Intel Xeon).", "single points with a core hole in r²SCAN, then LAK, then HSE06, in VASP, 4 runs (177 atoms): 3,091 to 4,314 s each on 16 vCPUs (AMD EPYC, Intel Xeon).", "LAK ground state, with core levels and field gradients, in VASP (177 atoms): 1,195 s on 16 vCPUs (AMD EPYC).", "HSE06 ground state, with core levels and field gradients, in VASP (177 atoms): 3,996 s on 16 vCPUs (AMD EPYC)."]}